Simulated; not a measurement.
{"formula": "Y4PtSn8", "space_group": "Pmm2", "property": "optical response and colour of a metal", "method": {"name": "r²SCAN", "program": "dft", "known_error": "In our tests on 21 metals, its reflectance near 633 nm missed the measured one by 4 percentage points in the median, but by 19 to 28 in copper, TiN and AuAl₂, and in an earlier test by 38 in VN."}, "notes": ["The spectrum is that of independent particles, without local fields or spin–orbit coupling. The free electrons' damping isn't calculated, but taken as 0.1 eV. The transitions between bands are smeared by 0.1 eV, and their lifetimes, which would smooth peaks and dips, are left out.", "A reflectance is a flat surface's at normal incidence, and the colour is that of its mirror reflection in daylight. They and ε are means over polarisations. The film is free-standing and has that mean ε, and the sunlight is AM1.5G. The sphere is far smaller than the wavelength, and a value for a range is a mean over photon energy.", "The lowest plasmon is taken as the first energy at which ε₁ rises through zero with an ε₂ under 2, or under 5 if that zero is sharp. The strongest peak of energy loss can lie far higher. Over 8 eV ε₁ often grazes zero, so the plasmon can be many eV wide, and another zero could have counted. Its energy hasn't been tested against measurement."], "structure": {"cell": {"a": 4.351, "b": 4.387, "c": 17.465}, "sites": [["Y", "1a", 0, 0, 0], ["Y", "1b", 0, 0.5, 0.4827], ["Y", "1c", 0.5, 0, 0.1981], ["Y", "1d", 0.5, 0.5, 0.7009], ["Pt", "1a", 0, 0, 0.7721], ["Sn", "1a", 0, 0, 0.3426], ["Sn", "1a", 0, 0, 0.6251], ["Sn", "1b", 0, 0.5, 0.1608], ["Sn", "1b", 0, 0.5, 0.8617], ["Sn", "1c", 0.5, 0, 0.5161], ["Sn", "1c", 0.5, 0, 0.8631], ["Sn", "1d", 0.5, 0.5, 0.0473], ["Sn", "1d", 0.5, 0.5, 0.3368]], "relaxed_in": "r²SCAN", "starting_structure": "a guess, made by putting other elements into a known structure and scaling its cell"}, "values": {"unscreened_plasma_energy_of_free_electrons_eV": 3.79, "least_unscreened_plasma_energy_over_polarisations_eV": 2.17, "polarisation_of_plasmon_and_onset": "along a", "lowest_plasmon_eV": 13.66, "interband_onset_eV": null, "reflectance_percent": {"450 nm": 53, "550 nm": 55, "633 nm": 55, "650 nm": 54}, "permittivity_at_633_nm": {"ε1": 0.56, "ε2": 22}, "interband_ε2": {"0.5 eV": 78, "0.75 eV": 46, "1 eV": 31, "1.25 eV": 27, "1.5 eV": 23, "2 eV": 21, "3 eV": 15, "5 eV": 7.8}, "colour_CIELAB": {"L*": 79, "a*": 0, "b*": 2, "C*": 2}, "sunlight_absorbed_by_an_opaque_piece_percent": 41, "daylight_through_a_10_nm_film_percent": 22, "width_of_hyperbolic_range_eV": 0.0, "absorption_of_a_small_sphere_in_water_um2_per_um3": {"400 to 700 nm": 14, "700 to 1350 nm": 5.7}, "mean_interband_ε2_from_800_to_2500_nm": 37}, "ground_state": {"method": "r²SCAN", "program": "dft", "energy_above_hull_meV_per_atom": 52, "magnetic_order": "none"}, "notes_on_the_results": {"notes": ["The free electrons' plasma energy is 3.79 eV (4.7 along a, 4.1 along b and 2.2 along c). The plasmon is given for light polarised along a, where the crystal conducts best. That polarisation's ε₁ first rises through zero at 1.88 eV, but with an ε₂ of 22 that is too damped to count as a plasmon. The lowest zero that is sharp, or has little loss, is the plasmon at 13.66 eV.", "For light polarised along a, the ε₂ of the transitions between bands is already over 1 at 0.3 eV, the lowest energy that is looked at, so no onset is given. A clear window, in which it stays under 1 just above the plasmon, is looked for only where the plasmon lies under 5 eV.", "At 633 nm, by axis, ε is −0.18 + 23i along a, 0.01 + 21i along b and 1.8 + 21i along c. Depending on the polarisation, it reflects 56% along a, 54% along b and 53% along c, a contrast of 3 points.", "The absorption of a small sphere of it in water has no strong, clear peak between 0.5 and 5 eV, but rises to 68 μm² per μm³ by 5 eV. The sphere's plasmon needs ε₁ near −3.5 and a small ε₂.", "From 1.94 eV to 2.52 eV, ε₁ is negative for one polarisation and positive for another, and that is the widest of several such stretches. But to count as hyperbolic it has to be larger in size than ε₂ in both, and no such range is 0.05 eV wide. Within that stretch it comes nearest at 2.06 eV, where ε is −1.8 + 22i along a, −0.68 + 21i along b and 1.7 + 21i along c."]}, "run_times": {"this_property": ["r²SCAN single point with independent-particle optics (13 atoms, 196 k-points, 98-point k-mesh for the optics, 206 bands, k·p interpolation between the k-points): 3.6 min on 4 vCPUs (AMD EPYC)."]}}